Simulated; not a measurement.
{"formula": "Na3Ba3SbAs2", "space_group": "P-62m", "property": "Bader charges", "method": {"name": "r²SCAN+rVV10, with Bader's analysis of the density", "program": "our DFT code", "known_error": "In our tests on over 100 crystals, our DFT code's and VASP's mean charges of an element differed by 0.01 e in the median, and by about 0.3 e at most, in perchlorates, where our DFT code's match a calculation with all the electrons."}, "notes": ["A Bader charge is not an oxidation state: in a salt it's usually smaller, and in an alloy it also counts how the atoms share the space.", "Our own script averages the atoms' charges, and gives any maximum of the density on a bond between two like atoms of a non-metal or metalloid to those atoms.", "The values leave out spin–orbit coupling.", "The remaining notes are on the crystal's structure and ground state.", "The gap in r²SCAN+rVV10 is typically 20 to 30% too narrow, by our tests."], "values": {"mean_charges_e": {"Na": 0.77, "Ba": 1.24, "Sb": -2.07, "As": -1.99}, "mean_basin_volumes_Å3": {"Na": 10.7, "Ba": 30.9, "Sb": 61.5, "As": 47.6}}, "structure": {"cell": {"a": 8.175, "c": 4.862}, "sites": [["Na", "3f", 0.2481, 0, 0], ["Ba", "3g", 0.5704, 0, 0.5], ["Sb", "1b", 0, 0, 0.5], ["As", "2c", "1/3", "2/3", 0]], "relaxed_in": "r²SCAN+rVV10", "starting_structure": "a calculated one from the Open Quantum Materials Database"}, "ground_state": {"method": "r²SCAN+rVV10", "program": "our DFT code", "energy_above_hull_meV_per_atom": 1, "magnetic_order": "none"}, "run_times": {"this_property": ["Our DFT code, r²SCAN+rVV10 single point with Bader charges (9 atoms, 200 k-points): 16 s on 4 vCPUs (AMD EPYC)."]}}